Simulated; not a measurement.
{"formula": "Zr4AuZn3", "space_group": "Pmm2", "property": "orbital make-up of the electronic states", "method": {"name": "r²SCAN, with Löwdin's projections of the states", "program": "our DFT code", "known_error": "In our tests on 61 crystals, our DFT code and VASP agreed within 0.05 eV on a centre and 1 point on a share nine times in ten, but another choice of orbitals often changes a share by 10 to 60% of itself, and typically moves a centre by 0.1 eV, or by 0.3 for an early metal's d and 0.7 for a metal's p."}, "notes": ["Our DFT code projects the states on free atoms' orbitals, made orthogonal by Löwdin's method, and our own script averages over energy, so counts and shares are approximate.", "A shell's centre is the mean energy of the middle 80% of its filled states, over all its element's atoms, and its marks are the means around their 10% and 90% points. Its count includes its share of the bonds, so a formally empty shell has one too.", "In our tests against measurement (in arXiv:1505.05245 and arXiv:2007.11150), r²SCAN put the d states of Zn and Cd 1.6 to 3.2 eV too high.", "Energies are from the Fermi level, and states are counted down to −12 eV, or −17 for Zr 4d and Zn 3d. A shell may have gaps between its marks, so its centre is a mean and needn't be a level. Weight in a distant band can pull a mark far out, and the centre too.", "Densities of states are of both spins, and are converged to about 5%, except beside narrow peaks and in dips. Those at the Fermi level are averaged over about 0.1 eV, so beside a steep edge they take in its tail.", "The rest of the states lies in shells that aren't named, such as most elements' outer s, or in no orbital, as between the atoms. Most metals' empty p shells aren't projected on, so their neighbours' counts and shares take in part of that weight.", "These states are calculated without spin–orbit coupling, which would split Au 5d."], "caution": "The crystal's structure or ground state is in some doubt; see the notes after the results.", "values": {"filled_shells": {"Zr 4d": {"electrons_per_atom": 3.3, "centre_eV": -1.55, "lower_mark_eV": -5.0, "upper_mark_eV": -0.2}, "Au 5d": {"electrons_per_atom": 9.5, "centre_eV": -5.43, "lower_mark_eV": -6.4, "upper_mark_eV": -4.3}, "Zn 3d": {"electrons_per_atom": 9.9, "centre_eV": -7.25, "lower_mark_eV": -7.5, "upper_mark_eV": -6.8}}, "states_at_the_fermi_level_per_eV_per_atom": 0.83, "mean_states_per_eV_per_atom_in_ranges_from_the_fermi_level": {"−1.5 to 0 eV": 0.87, "−0.3 to 0 eV": 0.92, "0 to 0.3 eV": 0.96, "0 to 1.5 eV": 0.7}, "shares_at_the_fermi_level_percent": {"Zr 4d": 77, "Au 5d": 2, "Zn 3d": 1, "the rest": 20}, "states_at_the_fermi_level_per_eV_per_atom_of_its_element": {"Zr 4d": 1.26, "Au 5d": 0.14, "Zn 3d": 0.023}}, "structure": {"cell": {"a": 3.369, "b": 4.204, "c": 10.838}, "sites": [["Zr", "1a", 0, 0, 0], ["Zr", "1b", 0, 0.5, 0.3138], ["Zr", "1c", 0.5, 0, 0.4912], ["Zr", "1d", 0.5, 0.5, 0.8186], ["Au", "1a", 0, 0, 0.7246], ["Zn", "1b", 0, 0.5, 0.5778], ["Zn", "1c", 0.5, 0, 0.2247], ["Zn", "1d", 0.5, 0.5, 0.0854]], "relaxed_in": "r²SCAN", "starting_structure": "a calculated one from the Alexandria database"}, "ground_state": {"method": "r²SCAN", "program": "our DFT code", "energy_above_hull_meV_per_atom": 51, "magnetic_order": "antiferromagnetic", "kind_of_order_is_decided_in_this_method": false}, "notes_on_the_results": {"notes": ["Within 1.5 eV of the Fermi level the density of states, per eV and atom and averaged over about 0.1 eV, is highest (1.05) at −0.65 eV. It stays above half of that from −1.93 to +1.18 eV, which reaches beyond those 1.5 eV. Within 1.5 eV of the Fermi level it is lowest (0.39) at the upper end of that range.", "The remaining notes are on the crystal's structure and ground state.", "The magnetic order is undecided, since the lowest states are too close to rank with confidence. DFT often gives a metal weak moments that the real one lacks, so this one's may not be real.", "Spin–orbit coupling takes the ground state's largest spin moment from 0.22 to 0.15 μB."]}, "run_times": {"this_property": ["Our DFT code, r²SCAN single point with density of states (16 atoms, 297 k-points, 912-point k-mesh for the density of states, spin-polarised): 6.3 min on 16 vCPUs (AMD EPYC)."]}}